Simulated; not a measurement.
{"formula": "RbBF4", "space_group": "Pnma", "property": "vacancy", "of": {"defect": "F vacancy", "site": ["F", "8d", 0.0772, 0.0428, 0.8057], "charge": 0}, "method": {"name": "r²SCAN supercell, relaxed in a fixed cell", "program": "our DFT code", "known_error": "In 25 pure metals the vacancy's energy was 0.3 eV from the measured one on average and up to 1.1 eV off, and five vacancies other than O's in compounds with a gap were 0.2 to 1.1 eV too low; no alloy or metallic compound was checked, and of magnetic compounds only two oxides, whose O vacancies were 0.3 and 0.9 eV too high."}, "notes": ["It is in a supercell of 96 atoms that repeats every 11.6 Å.", "In the compound the chemical potential of F is at most its element's, and wherever it is lower, the vacancy costs less by as much.", "Only the neutral defect was calculated, though in a crystal with a gap a charged one may cost less.", "An element's sites are numbered in the order in which the structure lists them.", "The remaining notes are on the crystal's structure and ground state.", "The gap of a halide in r²SCAN is typically 25 to 35% too narrow, by our tests."], "caution": "The crystal's structure or ground state is in some doubt; see the notes after the results.", "structure": {"cell": {"a": 9.089, "b": 5.514, "c": 7.246}, "sites": [["Rb", "4c", 0.1858, 0.25, 0.1601], ["B", "4c", 0.0617, 0.25, 0.6934], ["F", "4c", 0.173, 0.25, 0.5599], ["F", "4c", 0.4228, 0.25, 0.8882], ["F", "8d", 0.0772, 0.0428, 0.8057]], "relaxed_in": "r²SCAN", "starting_structure": "a calculated one from the Materials Project"}, "values": {"formation_energy_with_its_atom_put_in_its_element_eV": 6.67, "the_same_with_no_atom_moved_eV": 6.68, "element_as": "F₂ molecules", "change_of_net_moment_muB": 1.0}, "ground_state": {"method": "r²SCAN", "program": "our DFT code", "energy_above_hull_meV_per_atom": 0, "magnetic_order": "none"}, "notes_on_the_results": {"notes": ["Of the sites that DFT relaxed, the cheapest is F3.", "Relaxing moves the nearest atom, B, by 0.09 Å inwards.", "The crystal's gap in r²SCAN is 8.95 eV, and the vacancy leaves 1.0 electrons in it, about 5.3 eV above the valence band, and 1.0 empty states in it, about 8.2 eV above the valence band.", "A learned potential (PET-OMat) gave DFT its first guesses, and found no other low minimum by pushing the atoms around this vacancy. Also relaxed: F2, 0.01 eV higher (its largest move is F's 0.08 Å and its highest filled level lies about 5.4 eV above the valence band); F1, 0.02 eV higher (its largest move is F's 0.09 Å and its highest filled level lies about 5.3 eV above the valence band).", "The remaining notes are on the crystal's structure and ground state.", "Only estimates put some other structures of this formula higher, so one may still be lower. They rest partly on a stored DFT result in ABINIT's r²SCAN, shifted by a fit to the scale of our DFT code's r²SCAN, and partly on a structure that a learned potential relaxed, and DFT didn't."]}, "run_times": {"this_property": ["The learned potential PET-OMat, relaxations of a supercell with a vacancy (95 atoms, 3 defect positions): 3.2 min on 16 vCPUs (Intel Xeon).", "Our DFT code, r²SCAN relaxation in a fixed cell, 7 runs (4 k-points): from 28 s (96 atoms, 4 steps) to 78 s (95 atoms, spin-polarised, 6 steps) on 16 vCPUs (Intel Xeon), summing to 5.7 min.", "Our DFT code, r²SCAN single point, 13 runs: from 27 s (95 atoms, 4 k-points, spin-polarised) to 2.7 min (95 atoms, 16 k-points, spin-polarised) on 16 vCPUs (Intel Xeon), summing to 14 min.", "Our DFT code, r²SCAN single point, 2 runs (24 atoms): 9 s (16 k-points) and 17 s (64 k-points) on 4 vCPUs (Intel Xeon).", "Together these used 6.2 vCPU-hours.", "Its runs, timed or not, include those on the perfect crystal, but not any shared ones behind its element's energy."]}}